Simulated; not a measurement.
{"subject": "Segregation of C in place of Si to the coincidence interface of tetragonal MoSi2(110) with O-terminated α-quartz SiO2(0001)", "series": ["Guests in place of Si at the coincidence interface of tetragonal MoSi2(110) with O-terminated α-quartz SiO2(0001), in which the guest changes", "C in place of Si at the interfaces of MoSi2 (C11b), in which the other material or the faces that meet changes"], "method": "Plane-wave PAW r²SCAN, at a cutoff of 540 eV, with no spin–orbit coupling, zero-point energy or entropy. The periodic cell has 260 sites and one guest for every 1.59 nm² of the interface, 13.6 Å from its images. Its size is fixed, and its second interface, whose atoms are held, is 11.6 Å away across the MoSi2. The learned potential PET-MAD proposed forms at the interface from 94 starts. r²SCAN relaxed 7 of those forms, mostly the likeliest to be lowest. The perfect crystal, in a cell of 81 sites, was searched likewise. Throughout, the perfect crystal included, the guest replaces one Si atom. It may prefer another sort of site, which isn't compared here. A guest beside a vacancy wasn't tried, and a large one may lie lower there. Nor was it tried on the sites of the SiO2 or inside that, where it may lie lower. Relaxations ran to 0.015 eV/Å, looser than the program's default, on 2 k-points with a Gaussian smearing of 0.25 eV. Each energy is a single point on 16 k-points, at a smearing of 0.15 eV, with a search for lower electronic states, extrapolated to no smearing. In those the program solves a few k-points and interpolates to the rest, which isn't its default, and the search's trials take a coarser mesh. The other cells' meshes are about as dense. The other methods are such single points on r²SCAN's lowest structures, scaled to their own volume of MoSi2: PBEsol (510 eV, lengths × 0.9978) and RPBE (510 eV, lengths × 1.0101). Neighbours are an element's atoms up to 1.25 times as far as its nearest. A segregation energy is a form's energy less that of the guest's lowest form in the perfect crystal, so a negative one means that the interface binds it. The perfect crystal's lowest form was also relaxed in r²SCAN in a cell of 432 sites. That changes its lowest energy by -0.02 eV in r²SCAN, -0.01 eV in PBEsol and -0.01 eV in RPBE, and the segregation energies count from there. Whether the guest would dissolve or precipitate isn't tested.", "known_errors": "In our tests on 6 cases at interfaces, twice the area moved the lowest segregation energy by 0.04 eV on average (8% of the mean size, and at most 0.11 eV), and the change in the work of separation by 0.07 eV on average (8% of the mean size, and at most 0.18 eV). Harder searches on other potentials found a form over 0.05 eV lower, in the bulk or at the interface, in none of 20 random cases, and on the faces in 4 of 20. None of those tests had a compound wire or SiO2. In MoSi2 and WSi2 a defect's energy can converge slowly with the cell's size. So a weak binding's sign may differ at a lower coverage. ", "lab_check": "Too few measurements could be compared to pass or fail our segregation energies at interfaces. Against the only one, a loosely measured enthalpy at Al's interface with Al₂O₃, r²SCAN bound the guest too weakly, by 57% of the measured size.", "clean_interface": {"method": "r²SCAN", "surface_cells_of_wire_and_partner": [9, 7], "angle_between_their_shortest_lattice_vectors_deg": 19.0, "wire_strain_percent": 0, "partner_principal_strains_percent": [4.4, 4.0], "wire_thickness_A": 11.6, "partner_thickness_A": 11.3, "wire_atoms_in_a_full_layer": 27, "wire_atoms_added_at_the_interface": 6, "wires_outer_layers": [{"atoms": 6, "spacing_from_the_partners_first_layer_A": 0.84}, {"atoms": 27, "spacing_from_the_partners_first_layer_A": 2.99}], "pairs_across_the_interface": {"Mo-O": {"shortest_A": 1.95, "within_2.64_A": {"pairs_per_nm2": 2.5, "mean_A": 2.26}}, "Mo-Si": {"shortest_A": 3.43}, "Si-O": {"shortest_A": 1.62, "within_2.12_A": {"pairs_per_nm2": 7.5, "mean_A": 1.64}}, "Si-Si": {"shortest_A": 2.95}}, "work_of_separation_J_m2": 5.44, "parted_face": "The faces keep the interface's own arrangement or number of atoms, so they aren't both perfect.", "work_of_adhesion_against_a_perfect_face_J_m2": 4.83, "work_of_parting_one_layer_within_the_wire_J_m2": 3.98, "bonds_that_the_partners_bare_face_formed_A": {"O-O": [1.45, 1.6, 1.61, 1.61, 1.61, 1.62]}, "partner": "Every layer of it has distorted, by 0.36 to 0.96 Å.", "found_by": "learned potentials' searches over translations and the number of the wire's formula units, with the lowest forms relaxed in r²SCAN. The orientation and termination were chosen, and the interface was kept sharp.", "antisites": "The clean interface already has Mo on a site of the crystal's Si (1.3 Å from the plane). Sites here are named by their atoms in the clean cell. So a guest or vacancy in such an atom's place is really on the other sublattice, and its binding includes that antisite's removal, while the other element in its place restores the crystal's order."}, "in_the_perfect_crystal": [{"form": "in place of Si", "r²SCAN": {"site_without_the_guest": {"neighbours": "9 Si at a mean 2.88 Å and 5 Mo at a mean 2.60 Å", "Voronoi_volume_A3": 13.4}, "guest_off_that_site_A": 0.59, "guest_to_neighbours_A": {"Si": [2.06], "Mo": [2.32, 2.32, 2.32, 2.32]}, "guest_Voronoi_volume_A3": 12.5, "largest_move_of_the_host_A": 0.07, "guest_Bader_charge_e": -1.3}}], "at_the_interface": [{"form": "in place of Si, 1.9 Å from the plane (the roomiest site)", "such_places_per_nm2": 0.63, "r²SCAN": {"site_without_the_guest": {"neighbours": "5 Mo at a mean 2.63 Å, 5 Si at a mean 2.86 Å and 2 O at a mean 3.64 Å", "Voronoi_volume_A3": 17.9}, "guest_off_that_site_A": 1.43, "guest_to_neighbours_A": {"Mo": [1.91, 2.15, 2.17, 2.27]}, "guest_Voronoi_volume_A3": 16.0, "largest_move_of_the_host_A": 0.36, "guest_Bader_charge_e": -1.19, "segregation_energy_eV": -2.29}}, {"form": "in place of Si, 1.3 Å from the plane", "such_places_per_nm2": 0.63, "r²SCAN": {"site_without_the_guest": {"neighbours": "5 Si at a mean 2.64 Å, 4 Mo at a mean 2.60 Å and 2 O at a mean 3.44 Å", "Voronoi_volume_A3": 15.9}, "guest_off_that_site_A": 0.89, "guest_to_neighbours_A": {"Si": [1.85, 1.9], "Mo": [2.28, 2.3, 2.57]}, "guest_Voronoi_volume_A3": 13.6, "largest_move_of_the_host_A": 0.99, "guest_Bader_charge_e": -2.1, "segregation_energy_eV": -2.23}}, {"form": "in place of Si, 1.7 Å from the plane", "such_places_per_nm2": 0.63, "r²SCAN": {"site_without_the_guest": {"neighbours": "6 Si at a mean 2.74 Å, 4 Mo at a mean 2.57 Å and 1 O at a mean 2.86 Å", "Voronoi_volume_A3": 14.6}, "guest_off_that_site_A": 0.96, "guest_to_neighbours_A": {"Si": [1.89], "Mo": [2.07, 2.11, 2.3]}, "guest_Voronoi_volume_A3": 13.9, "largest_move_of_the_host_A": 0.26, "guest_Bader_charge_e": -1.59, "segregation_energy_eV": -1.56}}, {"form": "off its site, 2.8 Å from the plane, with one Si site left empty 1.8 Å away", "such_places_per_nm2": 0.63, "r²SCAN": {"site_without_the_guest": {"neighbours": "5 Si at a mean 2.74 Å, 5 Mo at a mean 2.63 Å and 2 O at a mean 3.54 Å", "Voronoi_volume_A3": 16.1}, "guest_off_that_site_A": 1.84, "guest_to_neighbours_A": {"Si": [1.94, 1.96], "Mo": [2.1, 2.38, 2.4, 2.4, 2.62]}, "guest_Voronoi_volume_A3": 11.7, "largest_move_of_the_host_A": 0.28, "guest_Bader_charge_e": -1.99, "segregation_energy_eV": -1.44}}, {"form": "in place of Si, 1.8 Å from the plane", "such_places_per_nm2": 0.63, "r²SCAN": {"site_without_the_guest": {"neighbours": "5 Mo at a mean 2.60 Å, 6 Si at a mean 2.89 Å and 3 O at a mean 3.74 Å", "Voronoi_volume_A3": 16.3}, "guest_off_that_site_A": 0.99, "guest_to_neighbours_A": {"Mo": [1.92, 2.13, 2.17, 2.25]}, "guest_Voronoi_volume_A3": 14.7, "largest_move_of_the_host_A": 0.34, "guest_Bader_charge_e": -1.2, "segregation_energy_eV": -1.38}}, {"form": "in place of Si, 1.6 Å from the plane", "such_places_per_nm2": 0.63, "r²SCAN": {"site_without_the_guest": {"neighbours": "4 Si at a mean 2.73 Å, 5 Mo at a mean 2.62 Å and 2 O at a mean 3.37 Å", "Voronoi_volume_A3": 15.7}, "guest_off_that_site_A": 1.22, "guest_to_neighbours_A": {"Mo": [1.92, 2.11, 2.12]}, "guest_Voronoi_volume_A3": 15.1, "largest_move_of_the_host_A": 0.34, "guest_Bader_charge_e": -1.05, "segregation_energy_eV": -1.21}}, {"form": "in place of Si, 0.5 Å from the plane, towards the SiO2 (the tightest site)", "such_places_per_nm2": 0.63, "r²SCAN": {"site_without_the_guest": {"neighbours": "2 O at a mean 1.62 Å", "Voronoi_volume_A3": 14.1}, "guest_to_neighbours_A": {"O": [1.33, 1.36]}, "guest_Voronoi_volume_A3": 11.5, "largest_move_of_the_host_A": 0.62, "guest_Bader_charge_e": 1.05, "segregation_energy_eV": 0.65}}], "lowest_form": {"segregation_energy_eV": {"r²SCAN": -2.29, "PBEsol": -2.01, "RPBE": -2.21}, "agreement": "The methods agree on the sign. In r²SCAN, PBEsol and RPBE the interface binds the guest. They span 0.28 eV, or 12% of the largest."}, "cohesion": {"method": "The cell is parted between its two materials by 13 Å of vacuum, with a dipole correction, and relaxed. The change in the work of separation is the guest's energy on the faces less that in its lowest form at the interface (Rice and Wang's measure), so a positive one strengthens it and a negative one embrittles it. This is ideal brittle parting, with no plasticity, and it matters only as far as the guest gathers there. r²SCAN relaxed 4 of the potential's forms on the faces. The two materials stay joined at the cell's second interface.", "lab_check": "This sort missed its lab check, of the sign of a guest's effect on adhesion. With the guest in the lowest form that counted on either face, r²SCAN (in some cases r²SCAN+rVV10) had the right sign in 12 of 13 cases where it lowers a measured adhesion, and in 6 of 11 where it raises one (3 of 11 before we found values on oxides' faces unsound, and stopped counting them). With the guest kept on the wire's face those were 9 of 13 and 9 of 11. Most of the measurements are loose, and a bare face can be far more reactive than a real one.", "doubts": ["The bare oxygen-rich face is far more reactive than a real one, and the lowest way of pairing its oxygens wasn't searched for.", "Some of these results are doubtful; see the notes after them."], "with_the_guest_on_the_face_of_the_wire": {"form": "1.0 Å beneath the outermost plane of the face of MoSi2, though open to the vacuum, with one Si site left empty 2.5 Å away", "r²SCAN": {"site_without_the_guest": {"neighbours": "2 Si at a mean 2.29 Å and 2 Mo at a mean 2.84 Å"}, "guest_off_that_site_A": 2.45, "guest_to_neighbours_A": {"Si": [1.84, 1.85, 1.91], "Mo": [2.31, 2.56]}, "largest_move_of_the_host_A": 0.59, "guest_Bader_charge_e": -2.55}}, "with_the_guest_on_the_face_of_the_other_material": "No value is given. That parting may be the easier one.", "notes_on_the_results": {"doubts": ["The host's moves on the faces count from a stored cell, which moves by up to 0.2 Å with no guest.", "In r²SCAN, PBEsol and RPBE, on the faces, the cell without the guest is magnetic, and the guest can change its moments.", "The clean MoSi2 parts more easily within itself, so this isn't where the joint would break, and its own atoms may also gain by staying on the other face.", "So its faces are metastable, and the value of a guest that disturbs them is unsure by up to about 2.0 eV."]}}, "structure": {"about": "The lowest form at the interface, relaxed in r²SCAN, in Å, from the guest outwards. The interface is normal to z.", "cell": [[13.552, 0.0, 0.0], [6.744, 11.755, 0.0], [-0.234, 0.089, 22.927]], "atoms": "C 0.00 0.00 0.00; Mo 1.13 0.78 1.33; Mo -0.24 -0.03 -2.13; Mo 0.91 -1.97 0.00; Mo -1.29 1.86 0.13; O -0.96 1.74 2.30; Si 2.03 1.26 -2.11; Si 3.12 -0.69 0.09; Si 2.02 -1.35 -2.15; Si -0.23 2.54 -2.11; Si 0.98 3.18 0.16; Si -0.23 -2.66 -2.09; O 1.55 0.00 3.08; Si -1.44 -3.13 0.15; Si -2.49 1.23 -2.07; Si -2.50 -1.36 -2.09; Si -3.68 0.56 0.16; Mo 3.29 1.90 0.20; Mo -3.75 -2.04 0.07; Si 0.89 0.60 -4.38; Si 3.11 -3.35 0.16; Mo 0.87 -4.52 0.58; Si -1.32 4.45 0.05; Si -1.60 2.50 3.59; Si -1.35 -0.71 -4.41; Si -3.57 3.11 0.10; Si 2.41 -0.98 4.01; Mo 4.28 -0.04 -2.16; Mo 2.04 3.85 -2.15; Mo 0.91 -2.02 -4.37; Mo 2.04 -3.99 -2.12; Mo -1.36 1.90 -4.41; Si -4.27 -1.38 2.30; Mo -2.49 3.83 -2.15; O 3.43 -1.96 3.18; Mo -2.49 -3.99 -2.16; O -3.34 -1.69 3.60; Mo -4.77 -0.06 -2.16; Si 4.29 2.56 -2.10; O 1.39 -1.89 4.90; O -2.79 1.67 4.38; Si 5.44 0.50 0.03; Si 3.17 -0.70 -4.40; Si 4.28 -2.68 -2.13; O -0.43 2.88 4.65; O -2.29 3.91 3.10; Si 4.61 2.02 2.26; Si 3.16 4.53 0.06; Si 0.89 3.21 -4.42; Si -1.13 -4.96 2.29; Si -0.24 5.16 -2.18; O -2.00 -4.06 3.31; Si -0.18 -5.24 -2.08; Si -1.36 -3.33 -4.40; O -1.26 -2.28 5.06; Si -3.61 0.59 -4.38; O 0.48 -4.90 2.89; Mo 5.34 -2.03 0.02; Mo 3.15 1.89 -4.43; Si 4.73 -2.37 2.30; Si -2.53 -2.90 4.32; Si -4.75 2.55 -2.14; Si -3.60 -4.58 0.14; Mo 0.91 5.79 0.04; Si -4.76 -2.68 -2.13; Si -5.93 -0.69 0.03; Mo -1.35 -5.85 0.07; Mo -3.61 -2.01 -4.38; O 3.39 -0.14 4.99; Si 0.10 -1.96 5.86; Si 1.27 5.62 2.36; Si -3.41 4.77 2.30; O 4.30 2.99 3.53; O -5.60 -0.62 2.92; Si 3.17 -3.34 -4.37; Si 5.49 3.33 0.14; Si 0.92 -4.62 -4.38; O 2.19 3.32 5.06; O 2.58 5.02 3.12; Si -1.39 4.49 -4.44; Si -3.61 3.21 -4.42; Si 0.73 3.17 5.74; Mo -0.21 -0.09 -6.63; O -0.13 -0.56 6.61; Si 3.32 4.09 4.22; O 6.05 1.30 2.72; Si -5.95 -3.33 0.13; Si -4.11 1.61 5.34; Si 5.40 0.59 -4.43; Si 2.02 -1.48 -6.55; Si 6.55 1.27 -2.15; Si 3.13 4.51 -4.44; Si 4.28 5.19 -2.18; O 0.85 1.92 6.76; Si 2.00 1.35 -6.69; Si 1.31 -5.79 4.01; O 2.45 -4.86 4.70; Si -2.51 -1.40 -6.61; O -5.48 1.45 4.46; Si -0.24 2.54 -6.76; Si -0.24 -2.68 -6.73; Si -2.47 1.25 -6.70; Mo 5.40 -2.00 -4.42; Si -3.59 -4.62 -4.42; Mo 0.88 5.81 -4.41; O -3.59 -3.60 5.31; Si -5.86 -0.71 -4.43; Si -4.74 -5.28 -2.14; Si -7.02 -1.38 -2.19; Si 4.82 -0.12 5.76; Si -6.51 0.46 3.72; O -4.03 0.36 6.38; O 0.35 -3.17 6.91; Si 0.28 0.66 7.59; Si 5.41 3.22 -4.39; O 6.06 -0.35 4.73; Mo 7.66 1.91 0.00; Mo 6.53 3.88 -2.16; O 0.40 4.55 6.53; Mo 2.02 3.88 -6.66; Mo 2.06 -3.98 -6.60; Mo 4.30 -0.07 -6.73; Si -5.87 -3.33 -4.40; O -4.28 2.99 6.17; Mo -2.47 -3.98 -6.61; Mo -2.49 3.87 -6.68; Mo -4.76 -0.07 -6.61; O 4.99 1.34 6.40; Mo -7.01 -3.99 -2.17; O 4.28 5.03 5.12; Si 4.26 2.57 -6.72; Si 4.31 -2.67 -6.73; O 3.67 -3.64 6.66; Si -0.23 5.17 -6.68; Si -0.25 -5.29 -6.60; Si 3.66 -4.98 5.78; O -1.05 1.16 8.38; O 4.90 -1.29 6.87; Si -5.05 -3.45 6.00; Si -4.74 2.52 -6.69; Si -4.72 -2.69 -6.71; O -6.28 -3.42 4.95; O 1.43 0.11 8.59; O -5.10 -2.06 6.80; Si -4.48 -0.74 7.49; O -1.24 -5.32 6.96; Si -1.49 -0.70 -8.70; Si 2.52 -0.34 -8.51; Si 7.65 4.55 0.11; Si -0.45 -4.22 7.85; O -3.13 -1.19 8.28; O -2.41 3.42 7.93; Mo 7.67 1.90 -4.40; Mo 5.40 5.81 -4.38; Si -3.76 4.04 7.29; Si 4.28 -2.55 7.67; Mo -1.37 1.89 -8.88; Mo 0.89 -2.13 -8.90; O -6.41 -5.62 3.58; O -3.40 5.46 6.65; O 3.03 -2.06 8.55; Si -8.06 -4.67 0.11; O -8.12 -3.55 3.16; O 3.80 2.91 8.11; Si 6.55 1.27 -6.65; O -1.55 -3.38 8.69; Si 5.23 2.49 7.49; Si 4.31 5.19 -6.70; Si 0.93 5.65 7.59; Si -1.69 2.50 9.03; Si -7.30 -4.43 4.22; Mo 3.12 1.96 -8.91; Si 5.65 5.16 5.98; Si -4.73 -5.26 -6.70; Si 2.20 -1.02 9.46; O 5.90 3.79 6.79; Mo -3.64 -2.04 -8.84; Si -7.02 -1.39 -6.67; Si 0.90 -4.64 -8.66; Si 0.89 3.36 -9.24; Si -3.65 0.52 -9.17; O -5.27 -4.75 6.91; Si 7.66 4.51 -4.41; Si -2.46 -2.20 9.35; Si -1.44 -3.29 -9.28; O 2.20 5.05 8.38; Mo 6.54 3.87 -6.61; O 0.66 -5.01 8.75; Si 0.71 0.97 -10.05; O 6.94 5.40 5.02; O -5.65 -0.16 8.45; Si 3.12 -3.32 -9.16; Si -1.36 4.52 -9.10; O -0.48 3.36 9.69; Si -3.67 3.10 -9.12; Si -8.12 -4.63 -4.42; Mo -7.01 -3.97 -6.60; Si 3.18 4.52 -8.83; Si 8.80 5.17 -2.12; Si 3.13 3.98 9.13; Si 5.45 0.75 -8.95; O -1.47 -1.33 10.32; O 1.11 -1.90 10.29; O 8.84 4.73 3.31; Si -5.84 -0.67 -8.77; O 0.52 -0.69 -10.54; O -2.83 2.09 10.10; Mo 5.45 -2.08 -8.98; Mo -1.27 -5.89 -8.94; O 6.26 1.94 8.60; O 2.17 3.17 10.13; Si -9.25 -5.30 -2.13; O 3.27 -0.28 10.42; Si -3.58 -4.74 -9.34; O -0.32 -3.01 -10.69; O -8.41 -5.14 5.14; O -3.66 -2.86 10.19; Si 0.69 3.06 10.77; Si 5.47 3.25 -9.36; Si -5.87 -3.24 -9.14; Si -0.19 -1.69 11.23; O -3.38 0.51 -10.86; O 0.50 1.54 11.28; O 4.68 0.70 -10.49; Mo 9.97 5.76 0.10; O 0.78 3.96 -10.88; O 4.34 4.75 9.86; Si 7.05 0.81 9.44; Mo 7.68 1.88 -8.80; O -5.44 1.54 10.39; O 5.94 -0.01 10.30; O 3.20 -4.44 -10.57; O -2.33 5.09 -10.53; O -4.07 3.02 -10.80; Si -4.04 1.84 11.13; O -5.09 -2.63 -10.66; Mo -5.88 -5.87 -8.80; Si 4.65 -0.33 11.25; O 5.11 -1.81 -10.91; Si 8.82 5.16 -6.64; O -8.09 -3.20 8.57; Mo 9.92 5.81 -4.39; O -7.06 -5.66 8.53; O -6.07 -3.91 10.16; O -1.18 -5.88 -10.94; Si 7.70 4.42 -8.76; Si -4.79 -3.55 11.09; Si -9.28 -5.30 -6.68; O -3.94 -4.89 -11.02; Si -8.01 -4.58 -8.75; O 8.61 4.33 8.36; O 5.54 3.25 -11.05; Si -7.43 -4.39 9.46; Si 5.48 4.70 11.01; O 6.94 4.70 10.32; Si 8.07 5.42 9.43; O -8.53 -4.82 10.57; Mo 9.88 5.84 -8.88; O 9.37 5.85 10.30; Si -9.81 -5.40 11.34"}, "run_times": ["relaxations with the learned potential PET-MAD, which propose the guest's sites, 3 runs (81 to 260 atoms): 62 to 1,719 s each on 16 vCPUs (AMD EPYC, Intel Xeon).", "r²SCAN relaxation, 4 runs (81 atoms): 50 to 115 s each on 8 vCPUs (AMD EPYC).", "r²SCAN single point, with a search for lower electronic states, in the DFT code, 4 runs (81 atoms): 231 to 272 s each on 8 vCPUs (AMD EPYC).", "PBEsol stresses of the perfect crystal, for its lattice, in the DFT code (3 atoms): 20 s on 16 vCPUs (AMD EPYC).", "PBEsol single point, with a search for lower electronic states, in the DFT code, 4 runs (81 atoms): 133 to 205 s each on 8 vCPUs (AMD EPYC, AMD EPYC 9755).", "RPBE stresses of the perfect crystal, for its lattice, in the DFT code (3 atoms): 19 s on 16 vCPUs (AMD EPYC).", "RPBE single point, with a search for lower electronic states, in the DFT code, 4 runs (81 atoms): 165 to 454 s each on 8 vCPUs (AMD EPYC, Intel Xeon).", "r²SCAN relaxation, 15 runs (260 atoms): 265 to 2,001 s each on 16 vCPUs (AMD EPYC, Intel Xeon, Intel Xeon 6975P-C).", "r²SCAN single point, with a search for lower electronic states, in the DFT code (260 atoms): 3,473 s on 32 vCPUs (Intel Xeon).", "r²SCAN single point, with a search for lower electronic states, in the DFT code, 13 runs (260 to 432 atoms): 69 to 314 s each on one H100.", "PBEsol single point, with a search for lower electronic states, in the DFT code, 2 runs (260 atoms): 448 to 489 s each on 32 vCPUs (AMD EPYC, Intel Xeon).", "RPBE single point, with a search for lower electronic states, in the DFT code, 2 runs (260 atoms): 518 to 634 s each on 32 vCPUs (Intel Xeon).", "r²SCAN relaxation, in which at least one calculation stopped for want of memory: 2,984 s on 16 vCPUs (Intel Xeon).", "r²SCAN relaxation, 6 runs (260 to 432 atoms): 15 to 87 s each on one H100.", "PBEsol single point, with a search for lower electronic states, in the DFT code, 5 runs (260 to 432 atoms): 22 to 93 s each on one H100.", "RPBE single point, with a search for lower electronic states, in the DFT code, 5 runs (260 to 432 atoms): 31 to 99 s each on one H100.", "rev-vdW-DF2 stresses of the perfect crystal, for its lattice, in the DFT code (3 atoms): 36 s on 16 vCPUs (Intel Xeon).", "rev-vdW-DF2 single point, with a search for lower electronic states, in the DFT code, 2 runs (81 atoms): 114 to 119 s each on 8 vCPUs (AMD EPYC).", "rev-vdW-DF2 single point, with a search for lower electronic states, in the DFT code, 2 runs (432 atoms): 28 to 34 s each on one H100."]}